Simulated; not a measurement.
{"formula": "MgCo2(PO4)2", "space_group": "P2_1/c", "property": "dielectric response", "method": {"name": "r²SCAN+U (U = 2.3 eV on Co) finite displacements for the vibrations and the Born charges, by forces and Berry phases, and HSE06 perturbation theory for the electronic permittivity, at 0 K, in its magnetic order", "program": "dft", "known_error": "In our tests of this method on magnetic insulators in which HSE06 gave a value, most of them with a U, the electronic permittivity was typically 5% from the measured one (12 crystals, whose mean errors reached 10%), and the static one typically 7% (15, many measured at room temperature, whose mean errors reached 21%)."}, "notes": ["Perturbation theory here doesn't take r²SCAN with spin, so the electronic permittivity is HSE06's, on the same structure.", "The indices and the reflectance, at normal incidence, hold well below the gap and above the vibrations, and the polarisability is by Clausius and Mossotti's relation. A single permittivity is a mean over directions, and the single index and the reflectance follow from the mean electronic permittivity. The principal indices are listed lowest first, and the birefringence is their spread.", "Tensors have x along a and y in the plane of a and b, and a Born tensor is that of the atom at its site's listed position, with a row for each direction of the field. An element's sites are numbered in the structure's order.", "The listed frequencies are harmonic, at Γ and transverse, with each degenerate set given once. Stability away from Γ wasn't calculated.", "The remaining notes are on the crystal's structure and ground state.", "In our tests on oxides, the gap in r²SCAN with a U missed measured ones by 0.5 eV on average, and was about as often too wide as too narrow.", "r²SCAN+U can choose the wrong magnetic order, or give one to a crystal that really has none."], "values": {"static_permittivity": 5.91, "electronic_permittivity": 2.69, "ionic_permittivity": 3.22, "refractive_index": 1.64, "principal_refractive_indices": [1.614, 1.64, 1.665], "birefringence": 0.051, "reflectance_below_the_gap": 0.059, "electronic_polarisability_Å3_per_formula_unit": 13.8, "static_permittivity_tensor": [[6.06, 0, 0.1], [0, 5.82, 0], [0.1, 0, 5.84]], "electronic_permittivity_tensor": [[2.76, 0, -0.05], [0, 2.69, 0], [-0.05, 0, 2.62]], "born_charges_e": [{"site": "Mg", "mean": 2.26, "tensor": [[2.12, 0.12, -0.03], [-0.08, 2.45, -0.15], [-0.14, 0.21, 2.22]]}, {"site": "Co", "mean": 2.11, "tensor": [[2.22, -0.02, -0.23], [-0.3, 2.23, 0.05], [-0.14, 0.12, 1.89]]}, {"site": "P", "mean": 3.55, "tensor": [[3.91, -0.32, 0.21], [0, 3.2, 0.52], [0.01, 0.45, 3.54]]}, {"site": "O1", "mean": -1.62, "tensor": [[-1.62, -0.37, 0.16], [-0.42, -1.86, -0.28], [0.22, -0.2, -1.4]]}, {"site": "O2", "mean": -1.78, "tensor": [[-1.02, -0.15, -0.04], [-0.27, -1.99, -0.67], [-0.05, -0.61, -2.32]]}, {"site": "O3", "mean": -1.66, "tensor": [[-1.93, -0.01, 0.5], [-0.09, -1.46, 0.18], [0.57, 0.21, -1.59]]}, {"site": "O4", "mean": -1.74, "tensor": [[-2.63, 0.17, -0.59], [0.33, -1.34, 0.08], [-0.54, 0, -1.24]]}], "infrared_active_frequencies_cm-1": [87, 118, 135, 141, 182, 192, 193, 216, 230, 245, 259, 262, 270, 285, 287, 297, 311, 332, 337, 395, 396, 452, 457, 503, 509, 554, 563, 594, 600, 629, 639, 958, 967, 989, 1010, 1039, 1052, 1064, 1080], "permittivity_that_each_adds": [0.03, 0.04, 0.01, 0.0, 0.01, 0.04, 0.11, 0.01, 0.02, 0.0, 0.04, 0.4, 0.67, 0.01, 0.05, 0.0, 0.5, 0.01, 0.09, 0.15, 0.1, 0.0, 0.08, 0.0, 0.02, 0.04, 0.03, 0.08, 0.11, 0.03, 0.0, 0.03, 0.02, 0.13, 0.06, 0.12, 0.0, 0.17, 0.0], "other_optical_frequencies_cm-1": [101, 107, 117, 149, 155, 158, 159, 210, 211, 222, 239, 243, 273, 297, 305, 318, 330, 343, 445, 453, 476, 486, 555, 556, 601, 610, 614, 620, 963, 973, 1017, 1036, 1059, 1073, 1087, 1120], "highest_polar_longitudinal_frequency_cm-1": 1179}, "structure": {"cell": {"a": 5.08, "b": 8.299, "c": 8.801, "beta": 120.46}, "sites": [["Mg", "2a", 0, 0, 0], ["Co", "4e", 0.0242, 0.1405, 0.6163], ["P", "4e", 0.3394, 0.6941, 0.3012], ["O", "4e", 0.1909, 0.6369, 0.7415], ["O", "4e", 0.196, 0.5791, 0.141], ["O", "4e", 0.2608, 0.6388, 0.4394], ["O", "4e", 0.3139, 0.1948, 0.1221]], "relaxed_in": "r²SCAN+U (U = 2.3 eV on Co)", "starting_structure": "a calculated one from the Materials Project"}, "ground_state": {"method": "r²SCAN+U", "program": "dft", "energy_above_hull_meV_per_atom": 0, "magnetic_order": "antiferromagnetic"}, "notes_on_the_results": {"notes": ["Of the 3.22 that the ions add to the mean permittivity, 0.67 comes from the vibration at 270 cm⁻¹ (kinetic energy 45% Mg, 26% O and 23% Co), 0.50 from that at 311 cm⁻¹ (49% Mg, 29% O and 17% Co) and 0.40 from that at 262 cm⁻¹ (46% Mg and 37% O). The lowest vibration that adds 0.1 or more is at 193 cm⁻¹ (68% O and 21% P), and adds 0.11. The polar vibrations' mean frequency, weighted by what each adds and taken over inverse squares, is 321 cm⁻¹. That leaves out those under 192 cm⁻¹, which together add only 0.09.", "The lowest optical vibration's kinetic energy is 49% O, 34% Co and 11% P, and the highest one's 61% O and 39% P.", "The structure's symmetry forbids piezoelectricity.", "For comparison, the crystal was relaxed again and calculated wholly in PBEsol, with a U of 3.32 eV on Co. Its volume there is the same. Its gap on the k-mesh is then 3.12 eV. That gives a mean electronic permittivity of 3.03 and a static one of 6.42, with the lowest vibration at 86 cm⁻¹. That relaxation, and any run in PBEsol with phonons or Berry phases, count in this record's times, but not in its values."]}, "run_times": {"this_property": ["r²SCAN+U finite-difference Γ-point phonons with their ground state (52 atoms, 16 k-points, spin-polarised): 16 min on 16 vCPUs (AMD EPYC).", "r²SCAN+U single point with Berry-phase polarisation, 40 runs (52 atoms, 3×3×3 k-mesh, spin-polarised): 17 to 63 s each on 16 vCPUs (AMD EPYC), summing to 36 min.", "HSE06 single point (52 atoms, 6 k-points, spin-polarised): 10 min on 16 vCPUs (AMD EPYC).", "HSE06 DFPT permittivity and Born charges with their ground state (52 atoms, 6 k-points, further k-points of its own for the field's response, spin-polarised): 11 min on 32 vCPUs (AMD EPYC).", "PBEsol+U single point, 3 runs (52 atoms, spin-polarised): from 12 s (16 k-points) to 32 s (72 k-points) on 16 vCPUs (AMD EPYC), summing to 57 s.", "PBEsol+U search for the lowest filling of the orbitals (52 atoms, 6 k-points, spin-polarised, light settings): 1.7 min on 4 vCPUs (AMD EPYC).", "PBEsol+U relaxation (52 atoms, 16 k-points, spin-polarised, 6 steps): 22 s on 16 vCPUs (AMD EPYC).", "PBEsol+U single point with band energies, 2 runs (52 atoms, 72 k-points, spin-polarised): 73 s (bands at 70 k-points) and 90 s (bands at 77 k-points) on 16 vCPUs (AMD EPYC).", "PBEsol+U DFPT Γ-point phonons, permittivity and Born charges with their ground state (52 atoms, 16 k-points, further k-points of its own for the field's response, spin-polarised): 6.5 min on 16 vCPUs (AMD EPYC).", "Together these used 25 vCPU-hours."]}}